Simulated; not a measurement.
{"formula": "Ti3Pt4Sb4", "space_group": "I-42m", "property": "large polarons", "method": {"name": "r²SCAN, by Fröhlich's model and Feynman's solution of it, from the band masses, the Born charges and the vibrations at Γ", "program": "dft", "known_error": "In our tests on six simple semiconductors and halides, the electrons' coupling lay within 20% of the value that follows from measurements in five (listed by Devreese, arXiv:cond-mat/0004497) and was half of it in CuCl (whose measured phonon we took from memory), and holes, edges of d or f bands and compounds of Pb, Bi or Po weren't tested."}, "notes": ["Spin–orbit coupling is left out. Where an edge is made of the levels of Pt or Sb, other than s levels, it can change that carrier's mass severalfold, and the other values change with the mass.", "Masses are in electron masses, at the polar phonons' energy from each band edge, and α is the Fröhlich coupling. The model leaves out short-range forces, which can trap a carrier whatever its α.", "Here k is in the reciprocal vectors of the cell that is given."], "caution": "Some of these results are doubtful; see the notes after them.", "values": {"electron_frohlich_coupling": 0.205, "electron_polaron_binding_meV": 5.6, "electron_polaron_mass_m_e": 0.96, "hole_frohlich_coupling": 0.22, "hole_polaron_binding_meV": 6.0, "hole_polaron_mass_m_e": 0.72, "mean_longitudinal_polar_phonon_meV": 27}, "structure": {"cell": {"a": 6.207, "c": 12.18}, "sites": [["Ti", "2a", 0, 0, 0], ["Ti", "4d", 0, 0.5, 0.25], ["Pt", "8i", 0.2319, 0.2319, 0.1309], ["Sb", "4c", 0, 0.5, 0], ["Sb", "4e", 0, 0, 0.2684]], "relaxed_in": "r²SCAN", "starting_structure": "a calculated one from the Open Quantum Materials Database"}, "ground_state": {"method": "r²SCAN", "program": "dft", "energy_above_hull_meV_per_atom": 0, "magnetic_order": "none"}, "notes_on_the_results": {"notes": ["ε∞ is 17.85 and ε₀ is 21.5, and 1/ε∞ − 1/ε₀, as a mean over directions, is 0.00963. The longitudinal polar modes that screen most lie between 22 and 31 meV.", "Electrons, at the zone-boundary point k = (0, 0, 1): the conductivity mass is 0.93, and α uses ⟨√m⟩² = 0.90. Summed over the polar modes, α is 0.20, and with a mean phonon of 27 meV the length √(ħ/2mω) is 12.4 Å. The polaron is bound by 5.6 meV, and its mass is 0.96.", "Holes, at the zone-boundary point k = (0.5, 0.5, 0.5): the conductivity mass is 0.68, and α uses ⟨√m⟩² = 1.0. Summed over the polar modes, α is 0.22, and with a mean phonon of 27 meV the length √(ħ/2mω) is 11.7 Å. The polaron is bound by 6.0 meV, and its mass is 0.72. With the band's anisotropy, the coupling adds to the polaron's mass, to first order, as α = 0.32 would in a round band. By direction and band, the masses run from about 0.44 to 81 or more, so one mass stands for them only roughly. Another valley at Γ, 0.06 eV further from the gap, is left out.", "Each band within 0.12 eV of an edge is calculated out to 0.4 Å⁻¹ from it, and interpolated smoothly between the calculated directions. The conductivity mass is from the carriers' mean squared speed in those bands, by Boltzmann's weights. Their kT is set to two fifths of the phonons' energy, so that a parabolic band's current would be carried at that energy.", "For the coupling and the range of masses, a band is taken as a parabola in each direction, which understates α and the polaron's mass where it flattens further out. Where it doesn't reach the phonons' energy, the parabola is fitted where it comes nearest to that, and is rough. In the coupling, a split-off band counts by its Boltzmann factor at 300 K, or is left out if it's over 0.04 eV away and flat in some direction. A polaron's mass is the conductivity mass times the factor that Feynman's whole solution gives for the ellipsoid that best fits its band.", "With so narrow a calculated gap, ε∞ and a light band's mass can be far off, and the polarons' values with them.", "The remaining notes are on the crystal's structure and ground state.", "Without spin–orbit coupling, a narrow gap in r²SCAN of a compound of Sb, Te, Hg or Tl can be too wide as well as too narrow."]}, "run_times": {"this_property": ["r²SCAN DFPT Γ-point phonons, permittivity and Born charges with their ground state (11 atoms, 5×5×5 k-mesh, further k-points of its own for the field's response): 80 s on 16 vCPUs (Intel Xeon).", "r²SCAN single point with band energies, 4 runs (11 atoms, 5×5×5 k-mesh): from 28 s (bands at 13 k-points) to 80 s (bands at 49 k-points) on 4 vCPUs (Intel Xeon), summing to 3.6 min.", "r²SCAN single point with band energies (11 atoms, 5×5×5 k-mesh, bands at 169 k-points): 2.0 min on 4 vCPUs (Intel Xeon).", "Together these used 44 vCPU-minutes."]}}